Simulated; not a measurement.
{"formula": "MnAu6Zn5", "space_group": "P2/m", "property": "altermagnetism and spin splitting", "method": {"name": "r²SCAN", "program": "dft", "known_error": "Its classing of a given order agreed with a second analysis for all 137 antiferromagnets in our tests, so it is as sure as the calculated order and structure."}, "notes": ["The values leave out spin–orbit coupling.", "The remaining notes are on the crystal's structure and ground state.", "r²SCAN can give a metal moments that are too large, or that the real one lacks, and can choose the wrong order."], "caution": "The crystal's structure or ground state is in some doubt; see the notes after the results.", "values": {"is_altermagnet": false, "largest_spin_moment_within_a_sphere_μB": 4.2}, "structure": {"cell": {"a": 4.462, "b": 6.366, "c": 7.012, "beta": 108.19}, "sites": [["Mn", "1a", 0, 0, 0], ["Au", "2j", 0.5, 0.2574, 0], ["Au", "4o", 0.1719, 0.2492, 0.3399], ["Zn", "1b", 0, 0.5, 0], ["Zn", "2m", 0.3367, 0, 0.6771], ["Zn", "2n", 0.3323, 0.5, 0.6685]], "relaxed_in": "r²SCAN", "starting_structure": "a calculated one from the Alexandria database"}, "ground_state": {"method": "r²SCAN", "program": "dft", "energy_above_hull_meV_per_atom": 10, "magnetic_order": "antiferromagnetic"}, "notes_on_the_results": {"notes": ["In the calculated order, spins are parallel out to 4.46 Å, and opposed in all of the Mn–Mn pairs at 6.37 Å and in all at 7.01 Å. The real crystal's pattern can be another.", "It isn't an altermagnet, since a translation takes one spin's atoms to the other's, which makes the two spins' bands the same at every k-point. None of the orders that were searched is one.", "The remaining notes are on the crystal's structure and ground state.", "The crystal's structure is within 0.1 Å of space group Cmmm.", "Against the structure on which the magnetic orders were first compared, the lowest one's relaxation strains the crystal by up to 1.3%."]}}